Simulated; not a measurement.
{"formula": "Ca2ZnAl", "space_group": "P4/mmm", "property": "optical response and colour of a metal", "method": {"name": "r²SCAN", "program": "dft", "known_error": "In our tests on 21 metals, its reflectance near 633 nm missed the measured one by 4 percentage points in the median, but by 19 to 28 in copper, TiN and AuAl₂, and in an earlier test by 38 in VN."}, "notes": ["The spectrum is that of independent particles, without local fields or spin–orbit coupling. The free electrons' damping isn't calculated, but taken as 0.1 eV. The transitions between bands are smeared by 0.1 eV, and their lifetimes, which would smooth peaks and dips, are left out.", "A reflectance is a flat surface's at normal incidence, and the colour is that of its mirror reflection in daylight. They and ε are means over polarisations. The film is free-standing and has that mean ε, and the sunlight is AM1.5G. The sphere is far smaller than the wavelength, and a value for a range is a mean over photon energy. The dip is the lowest clear local minimum from 390 to 750 nm, and its place is only rough.", "The lowest plasmon is taken as the first energy at which ε₁ rises through zero with an ε₂ under 2, or under 5 if that zero is sharp. The strongest peak of energy loss can lie far higher. Over 8 eV ε₁ often grazes zero, so the plasmon can be many eV wide, and another zero could have counted. Its energy hasn't been tested against measurement."], "values": {"unscreened_plasma_energy_of_free_electrons_eV": 5.41, "least_unscreened_plasma_energy_over_polarisations_eV": 4.75, "polarisation_of_plasmon_and_onset": "across c", "lowest_plasmon_eV": 11.74, "interband_onset_eV": null, "reflectance_percent": {"450 nm": 59, "550 nm": 57, "633 nm": 44, "650 nm": 45}, "permittivity_at_633_nm": {"ε1": -0.11, "ε2": 11}, "dip_in_reflectance": {"wavelength_nm": 630, "reflectance_percent": 44}, "interband_ε2": {"0.5 eV": 81, "0.75 eV": 29, "1 eV": 11, "1.25 eV": 7.6, "1.5 eV": 9.0, "2 eV": 12, "3 eV": 7.7, "5 eV": 4.4}, "plasmonic_quality_−ε1/ε2_at_633_nm": 0.01, "colour_CIELAB": {"L*": 79, "a*": -8, "b*": -4, "C*": 9}, "sunlight_absorbed_by_an_opaque_piece_percent": 34, "daylight_through_a_10_nm_film_percent": 29, "width_of_hyperbolic_range_eV": 0.0, "absorption_of_a_small_sphere_in_water_um2_per_um3": {"400 to 700 nm": 23, "700 to 1350 nm": 8.4}, "mean_interband_ε2_from_800_to_2500_nm": 22}, "structure": {"cell": {"a": 3.626, "c": 7.612}, "sites": [["Ca", "2g", 0, 0, 0.2406], ["Zn", "1c", 0.5, 0.5, 0], ["Al", "1d", 0.5, 0.5, 0.5]], "relaxed_in": "r²SCAN", "starting_structure": "a calculated one from the Alexandria database"}, "ground_state": {"method": "r²SCAN", "program": "dft", "energy_above_hull_meV_per_atom": 65, "magnetic_order": "none"}, "notes_on_the_results": {"notes": ["The free electrons' plasma energy is 5.41 eV (5.7 across c and 4.8 along c). The plasmon is given for light polarised across c, where the crystal conducts best. That polarisation's ε₁ first rises through zero at 1.98 eV, but with an ε₂ of 11 that is too damped to count as a plasmon. The lowest zero that is sharp, or has little loss, is the plasmon at 11.74 eV.", "Up to 8 eV, the mean ε₂ of the transitions between bands has local peaks of 16 at 2.2 eV, 4.9 at 4.6 eV and 2.5 at 7.6 eV. For light polarised across c, the ε₂ of the transitions between bands is already over 1 at 0.3 eV, the lowest energy that is looked at, so no onset is given. A clear window, in which it stays under 1 just above the plasmon, is looked for only where the plasmon lies under 5 eV.", "At 633 nm, by axis, ε is −0.44 + 11i across c and 0.54 + 13i along c.", "Between 0.5 and 5 eV, a small sphere of it in water absorbs with its most prominent peak at 4.00 eV, where its cross-section for each volume is 110 μm² per μm³ and ε is −2.3 + 3.2i for the polarisation that absorbs most. The sphere's plasmon needs ε₁ near −3.5 and a small ε₂.", "The remaining notes are on the crystal's structure and ground state.", "Another structure of this formula, one from Alexandria in space group Amm2, lies 22 meV per atom below the crystal."]}, "run_times": {"this_property": ["r²SCAN single point with independent-particle optics (4 atoms, 576 k-points, 59 bands, k·p interpolation between the k-points): 15 s on 4 vCPUs (AMD EPYC)."]}}